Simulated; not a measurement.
{"formula": "FeTe2", "space_group": "Pnnm", "property": "each d shell's own U and V, and the gap and moments with them", "method": {"name": "linear response for U and V, starting from the crystal as relaxed in r²SCAN", "program": "dft", "settings": {"element": "Fe"}, "run_in": "PBEsol+U+V", "as_run": ["The DFT code calculated U and V by linear response in PBEsol, without spin and with no atom moved, and repeated that until they were self-consistent."], "by_quantity": ["band gap: PBEsol with its own U and V"], "in_general": "U, the repulsion within a d shell, and V, that with the ligands' p shells, come from their occupations' response to shifted levels, self-consistently in PBEsol, on the ground state's structure and magnetic order. A U belongs to its functional and orbitals, here the 2+ ions'. Gaps missed measured ones by 0.7 eV on average. A 3d oxide's valence top can be falsely O p, as in LiCoO₂. The DFT code calculates the states, their responses and each U and V. Our own scripts take means, gaps and orbitals' shares from its outputs, and the middle of any V that it gives only as a range.", "caveats": ["U and V are calculated, but the orbitals on which they act were chosen here partly for giving gaps nearer to some measured ones, perhaps including this crystal's."]}, "notes": ["The DFT code calculated U and V by linear response in PBEsol, without spin and with no atom moved, and repeated that until they were self-consistent."], "structure": {"cell": {"a": 5.246, "b": 6.246, "c": 3.88}, "sites": [["Fe", "2a", 0, 0, 0], ["Te", "4g", 0.2241, 0.363, 0]], "relaxed_in": "r²SCAN", "starting_structure": "a calculated one from the Materials Project"}, "values": {"mean_U_by_linear_response_in_eV": 7.53, "mean_V_to_the_ligands_by_linear_response_in_eV": 0.4, "band_gap_by_PBEsol+U+V_in_eV": 0.42, "largest_moment_of_an_atom_by_PBEsol+U+V_in_μB": 0, "d_share_of_the_valence-band_top_by_PBEsol+U+V_in_%": 3}, "notes_on_the_results": {"notes": ["U: Fe 7.53 eV. V: Fe–Te 0.40 eV at 2.56 Å.", "Raising the d levels of one Fe atom drives electrons out of its shell at 0.416 per eV with the potential held, and at 0.104 once the other electrons have responded. U is roughly the difference of those two rates' reciprocals.", "Occupations of the natural d orbitals, out of 1: Fe, 6.85 electrons, 0.96, 0.94 × 2, 0.30, 0.27 of each spin.", "Band gap: U and V give 0.42 eV, the same U alone gives 0.38 eV, and plain PBEsol gives none.", "Within 0.3 eV of the k-mesh's band edges, the valence band is 92% Te p and 3% Fe d, and the conduction band 70% Te p and 20% Fe d. Here d is counted on the 2+ ions' orbitals."]}, "run_times": {"this_calculation": ["PBEsol+U+V self-consistent Hubbard parameters by DFPT with ground states and bands (6 atoms, 24 k-points, 4-point q-mesh): 63 s on 16 vCPUs (Intel Xeon)."]}}